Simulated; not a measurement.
{"formula": "VNi2Pt", "space_group": "I-4m2", "property": "relaxed structure and formation energy", "method": {"name": "r²SCAN", "program": "dft", "known_error": "On magnetic metals in our tests, it missed measured formation enthalpies by 0.08 eV per atom and volumes by 2% on average. Its competing phases and elements may have used one too. Put on one zero, their energies agreed within 0.13 meV per atom in nine of ten, but about one magnetic run in fifty ended in another state."}, "notes": ["A learned potential took the relaxation's first steps, and DFT finished it. No distortion of lower symmetry was looked for, except any that an order of spins or orbitals brings, so the crystal may be unstable against one.", "The values with spin–orbit coupling rest on a further run, with no atom moved and the spins started along c. All the others leave it out.", "The hull is built from a list of measured and predicted phases of these elements, in the same method. Most of those were relaxed by a learned potential and then loosely by DFT, which in a few left the potential's cell as it was.", "In our tests the cohesive energies of 22 transition metals missed by 0.4 eV per atom on average, and a compound carries its elements' errors in proportion.", "The states at the Fermi level are averaged over about 0.1 eV.", "A label such as Ni1 counts that element's sites, in the structure's order.", "The formation energy is relative to bcc V, ferromagnetic fcc Ni and fcc Pt.", "Our list of phases has no other structure of this formula, so none was compared."], "caution": "Some of these results are doubtful; see the notes after them.", "values": {"formation_energy_eV_per_atom": -0.38, "energy_above_hull_meV_per_atom": 0, "cohesive_energy_eV_per_atom": 5.29, "band_gap_eV": 0.0, "states_at_fermi_level_per_eV_per_atom": 0.71, "unenhanced_sommerfeld_coefficient_mJ_per_K2_per_mol_of_atoms": 1.68, "density_g_per_cm3": 12.36, "volume_Å3_per_atom": 12.21, "magnetic_order": "antiferromagnetic", "kind_of_order_is_decided_in_this_method": true, "net_moment_μB_per_formula_unit": 0.0, "formation_energy_with_spin_orbit_eV_per_atom": -0.381, "band_gap_with_spin_orbit_eV": 0.0, "states_at_fermi_level_with_spin_orbit_per_eV_per_atom": 0.72, "dimensions_of_bonding": 3, "is_polar": false, "nearest_neighbours_Å": {"Ni–Pt": 2.56, "V–Ni": 2.56}, "neighbours": {"V": "8 Ni (4 at 2.56 and 4 at 2.60 Å) and 4 Pt at 2.60 Å [cuboctahedron]", "Ni1": "4 V at 2.56 Å, 4 Ni at 2.60 Å and 4 Pt at 2.60 Å [cuboctahedron]", "Ni2": "4 Pt at 2.56 Å, 4 V at 2.60 Å and 4 Ni at 2.60 Å [cuboctahedron]", "Pt": "8 Ni (4 at 2.56 and 4 at 2.60 Å) and 4 V at 2.60 Å [cuboctahedron]"}, "shortest_distances_of_other_pairs_Å": {"V–V": 3.62, "Pt–Pt": 3.62}, "lowest_mixture_of_other_formulas": [{"formula": "VNi3", "space_group": "I4/mmm", "share_of_atoms": 0.5, "formation_energy_eV_per_atom": -0.223, "structure_is_from": "the Materials Project"}, {"formula": "VNiPt2", "space_group": "Pmmn", "share_of_atoms": 0.5, "formation_energy_eV_per_atom": -0.498, "structure_is_from": "Alexandria"}], "energy_above_that_mixture_meV_per_atom": -19}, "structure": {"cell": {"a": 3.623, "c": 7.438}, "sites": [["V", "2a", 0, 0, 0], ["Ni", "2b", 0, 0, 0.5], ["Ni", "2c", 0, 0.5, 0.25], ["Pt", "2d", 0, 0.5, 0.75]], "relaxed_in": "r²SCAN", "before_relaxation": {"source": "a calculated one from the Alexandria database", "space_group": "I-4m2", "cell": {"a": 3.667, "c": 7.463}, "sites": [["V", "2a", 0, 0, 0], ["Ni", "2b", 0, 0, 0.5], ["Ni", "2c", 0, 0.5, 0.25], ["Pt", "2d", 0, 0.5, 0.75]]}}, "notes_on_the_results": {"notes": ["The relaxed crystal is itself among the listed phases, one from Alexandria.", "Only some starts reach its moments, and DFT often gives such a metal moments that the real one lacks, so this one's may not be real."]}, "run_times": {"relaxation_and_ground_state": ["The learned potential PET-OMat, first guess at the structure, which DFT may not use (4 atoms): 10 s on 4 vCPUs (AMD EPYC).", "r²SCAN single point, 10 runs: from 8 s (4 atoms, 972 k-points, light settings) to 56 s (16 atoms, 243 k-points, spin-polarised, light settings) on 4 vCPUs (AMD EPYC), summing to 3.6 min.", "r²SCAN single point, 2 runs (8 atoms, spin-polarised): 16 s (512 k-points, light settings) and 51 s (2,400 k-points) on 16 vCPUs (AMD EPYC).", "r²SCAN relaxation, 2 runs (4 atoms, 800 k-points, 5 steps): 12 to 14 s each on 4 vCPUs (AMD EPYC).", "r²SCAN relaxation, 3 runs: from 9 s (4 atoms, 4,800 k-points, 4 steps) to 21 s (8 atoms, 384 k-points, spin-polarised, 5 steps) on 16 vCPUs (AMD EPYC), summing to 41 s.", "r²SCAN single point with band energies (8 atoms, 2,400 k-points, bands at 332 k-points, spin-polarised): 66 s on 16 vCPUs (AMD EPYC).", "r²SCAN single point with density of states (8 atoms, 216 k-points, 1,728-point k-mesh for the density of states, spin-polarised): 21 s on 16 vCPUs (AMD EPYC).", "r²SCAN+SOC single point with density of states (8 atoms, 216 k-points, 1,728-point k-mesh for the density of states): 2.5 min on 16 vCPUs (AMD EPYC).", "Together these used 1.8 vCPU-hours."]}}